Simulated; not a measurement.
{"formula": "Zr3Ni2PdAl3", "space_group": "P-62m", "property": "surface energy and work function", "of": {"face": "(1 1 -2 1)", "terminations": ["PdAl, with Zr at 0.40 Å beneath it as cut", "2 Ni, with 2 Zr at 0.21 Å beneath it as cut"]}, "method": {"name": "r²SCAN on a slab", "program": "dft", "known_error": "In our r²SCAN tests, work functions were 0.2 eV too low on average and up to 0.7 (37 faces of 16 crystals), and five elements' mean surface energies within 21% of measurement; compounds' are untested."}, "notes": ["The slab has no spin, so any moment that Ni would take up at the face is left out.", "The surface stress is rough: in our test on one face of a metal, it went from 0.8 to 1.9 N/m with the mesh and the thickness.", "The cut breaks 15.0 Zr–Al (2.88 to 3.08 Å), 11.7 Zr–Zr (3.53 to 3.64 Å), 10.0 Zr–Ni (2.74 Å), 5.0 Pd–Al (2.53 Å), 3.3 Ni–Al (2.61 Å) and 1.7 Zr–Pd (2.88 Å) bonds per nm², for the two new faces together.", "The slab's two sides differ, so its energy and stress are their means, and any pair of numbers is in the order of the terminations.", "The slab is bare and stoichiometric. A learned potential (PET-OMat) chose its cut and starting positions, from which r²SCAN relaxed it, with its middle held. A reconstruction may have been missed, and no other thickness was tried."], "structure": {"cell": {"a": 6.969, "c": 3.534}, "sites": [["Zr", "3f", 0.4134, 0, 0], ["Ni", "2d", "1/3", "2/3", 0.5], ["Pd", "1a", 0, 0, 0], ["Al", "3g", 0.7393, 0, 0.5]], "relaxed_in": "r²SCAN", "starting_structure": "a calculated one from the Open Quantum Materials Database", "slab": {"atoms": 45, "thickness_A": 12.4, "surface_cell": {"a": 7.81, "b": 7.81, "gamma": 101.1}}}, "values": {"mean_surface_energy_J_per_m2": 1.85, "work_function_eV": [4.42, 4.06], "mean_tensile_surface_stress_averaged_over_directions_N_per_m": 1.6, "outer_atoms_move_out_from_slab_middle_A": [{"Pd": -0.14, "Al": -0.1}, {"Ni": -0.25}]}, "ground_state": {"method": "r²SCAN", "program": "dft", "energy_above_hull_meV_per_atom": 15, "magnetic_order": "none"}, "run_times": {"this_property": ["The learned potential PET-OMat, first guess at the structure, which DFT may not use (9 atoms): 10 s on 4 vCPUs (AMD EPYC).", "The learned potential PET-OMat, screening and relaxations of candidate slabs, 3 runs (at most 112 atoms): from 19 s (1 face) to 2.1 min (10 faces) on 16 vCPUs, summing to 3.5 min.", "r²SCAN relaxation in a fixed cell, 4 runs (cell with vacuum): from 18 s (27 atoms, 36 k-points, 5 steps) to 1.7 min (45 atoms, 25 k-points, 7 steps) on 16 vCPUs, summing to 4.8 min.", "r²SCAN single point, 5 runs: from 26 s (27 atoms, 64 k-points, cell with vacuum) to 2.9 min (54 atoms, 64 k-points, cell with vacuum) on 16 vCPUs, summing to 6.0 min.", "r²SCAN single point, 3 runs (9 atoms): from 27 s (1,216 k-points) to 1.7 min (1,408 k-points) on 4 vCPUs (Intel Xeon), summing to 3.8 min.", "Together these used 4.1 vCPU-hours.", "These runs were for 4 cuts of its faces together."]}}